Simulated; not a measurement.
{"material": "amorphous Al₀.₆Ta₀.₄O₁.₉ on 4H-SiC", "family": "amorphous insulators on GaN and silicon carbide", "design": {"channel": "4H-SiC", "host": "Al", "guest": "Ta", "share": 0.4, "nitrogen": 0}, "what": "one cell of amorphous Al₀.₆Ta₀.₄O₁.₉", "formula": "Al23Ta15O72", "method": "Quenched from the melt with the learned potential PET-MAD, which also gave the vibrations, and relaxed with its cell in r²SCAN (our DFT code). The gap with vibrations is from one snapshot, so its difference from the gap at rest is noisy. A gap is at Γ. It passes over one filled level for every 20 anions, and up to as many empty ones that are spread over fewer than ten atoms. The optical permittivity is from r²SCAN in VASP.", "check_against_measurements": {"summary": "Barriers for holes were compared with 18 photoemission values from three groups, mostly of simple oxides on GaN. A change of insulator within one group's values was 0.63 eV off, against 1.03 eV for predicting no change, but among the metal oxides alone it was hardly better than predicting no change. Barriers for electrons failed the same check (1.6 eV off, no better than no change), and oxynitrides, the interface's own dipole and the other properties are unchecked.", "properties": {"barrier for holes": {"bar": "missed, with an error in a change of 0.63 eV, where 0.5 was allowed and predicting no change gives 1.03", "least_change_taken_as_resolved": "0.65 eV"}}, "failed": {"barrier for electrons": "an error in a change of 1.63 eV, against a bar of 0.50 and 1.60 for predicting no change"}}, "known_limit": "Against 12 measured cases on GaN and SiC, ten of this method's conduction edges were within about 0.8 eV, as often high as low. MgO's was about 3 eV too low, and that of an oxide of Al and Ti 1.5 eV too high. So a change in the barrier for electrons between insulators was no better than predicting none.", "caveats": ["By our own rule, a cell is partly crystallised if its cations' strongest Bragg peak is over half a perfect crystal's. Glassy ones have 0.15 to 0.4 of it, and some lie between.", "The hybrid's gaps of these glasses can miss those of real films by about 2 eV either way. Silica's is 9.9 eV against a measured 8.9 (Afanas'ev and Stesmans, 2000), and MgO's barriers on GaN are 2.3 eV for holes and 0.1 for electrons, against a measured 1.2 and 2.8 (Supardan and colleagues, 2019)."], "quench_ps": 13.8, "partly_crystallised": false, "density_g_cm3": 4.883, "optical_permittivity_zz": 3.07, "gap_ev": {"r2scan": 4.329, "hse06": 5.436, "dielectric_dependent_pbe0": 6.938, "dielectric_dependent_pbe0_with_vibrations": 6.583}, "cations": {"Al": {"anions_around": 4.087, "median_bond_angstrom": 1.789}, "Ta": {"anions_around": 5.867, "median_bond_angstrom": 1.982}}, "largest_force_left_ev_angstrom": 0.056, "structure_from_learned_potential": {"lattice_angstrom": [[11.547, 0.0, 0.0], [0.0, 11.547, 0.0], [0.0, 0.0, 11.547]], "sites_fractional": [["Ta", 0.7259, 0.5032, 0.0556], ["O", 0.561, 0.696, 0.3095], ["O", 0.7554, 0.2299, 0.3228], ["Ta", 0.8541, 0.0346, 0.1232], ["Al", 0.8661, 0.9288, 0.8517], ["Ta", 0.8812, 0.2868, 0.2244], ["O", 0.888, 0.4052, 0.7074], ["Al", 0.1998, 0.5325, 0.2273], ["Al", 0.3698, 0.157, 0.4742], ["O", 0.946, 0.0556, 0.9267], ["Al", 0.4387, 0.2903, 0.888], ["O", 0.3643, 0.6011, 0.4298], ["O", 0.8477, 0.9959, 0.7115], ["Al", 0.0968, 0.7412, 0.9015], ["Al", 0.3753, 0.7002, 0.8544], ["Al", 0.8651, 0.7533, 0.1484], ["O", 0.626, 0.8645, 0.6613], ["O", 0.0349, 0.2364, 0.1692], ["Al", 0.4712, 0.8673, 0.6883], ["O", 0.0267, 0.9783, 0.5618], ["O", 0.5722, 0.5592, 0.5486], ["O", 0.4117, 0.9842, 0.761], ["O", 0.8266, 0.4217, 0.1549], ["Ta", 0.4045, 0.4919, 0.0367], ["O", 0.5986, 0.2822, 0.1782], ["O", 0.257, 0.4632, 0.9525], ["Al", 0.6415, 0.7498, 0.7696], ["O", 0.1003, 0.4805, 0.1247], ["O", 0.4426, 0.4068, 0.3858], ["O", 0.5582, 0.1965, 0.9242], ["O", 0.5998, 0.8132, 0.0826], ["O", 0.8258, 0.1873, 0.0852], ["O", 0.3301, 0.2327, 0.8066], ["O", 0.7153, 0.9902, 0.1833], ["Ta", 0.0947, 0.4621, 0.9647], ["Ta", 0.5258, 0.5587, 0.3985], ["O", 0.7928, 0.6465, 0.0683], ["O", 0.0052, 0.8576, 0.861], ["O", 0.6413, 0.4599, 0.3309], ["O", 0.5692, 0.512, 0.083], ["Al", 0.8168, 0.1183, 0.4129], ["O", 0.7415, 0.0162, 0.4876], ["O", 0.1835, 0.4691, 0.3609], ["O", 0.3108, 0.9003, 0.1955], ["Ta", 0.1056, 0.107, 0.236], ["Ta", 0.6254, 0.8311, 0.2414], ["O", 0.047, 0.0002, 0.1087], ["O", 0.1868, 0.034, 0.8623], ["O", 0.5249, 0.9355, 0.3157], ["O", 0.0068, 0.7583, 0.1836], ["Al", 0.2943, 0.7012, 0.5251], ["O", 0.0095, 0.1983, 0.7355], ["O", 0.3922, 0.6471, 0.992], ["Al", 0.0344, 0.2664, 0.4624], ["O", 0.6446, 0.1067, 0.7046], ["O", 0.3165, 0.0247, 0.4132], ["Ta", 0.1614, 0.9657, 0.4749], ["O", 0.1939, 0.8111, 0.4892], ["O", 0.7927, 0.2296, 0.8434], ["O", 0.1019, 0.3562, 0.5629], ["O", 0.4625, 0.1737, 0.346], ["O", 0.382, 0.5862, 0.7525], ["O", 0.3407, 0.4963, 0.1798], ["Al", 0.2273, 0.5623, 0.7364], ["O", 0.7523, 0.8071, 0.8554], ["O", 0.1162, 0.9391, 0.3095], ["O", 0.7451, 0.4499, 0.91], ["O", 0.4104, 0.3107, 0.0367], ["O", 0.8465, 0.8725, 0.0475], ["Al", 0.0816, 0.9685, 0.9523], ["Al", 0.0303, 0.3626, 0.6971], ["Al", 0.7131, 0.9879, 0.6293], ["Ta", 0.2806, 0.4327, 0.4834], ["O", 0.4378, 0.1591, 0.6082], ["O", 0.9142, 0.1792, 0.5192], ["Al", 0.7657, 0.3698, 0.7797], ["Ta", 0.5167, 0.4911, 0.7058], ["O", 0.0324, 0.6103, 0.9363], ["Al", 0.5747, 0.2204, 0.6255], ["O", 0.2791, 0.2751, 0.4641], ["Al", 0.9541, 0.0877, 0.6381], ["O", 0.9593, 0.3392, 0.3531], ["O", 0.9079, 0.0818, 0.2785], ["O", 0.7236, 0.0083, 0.928], ["Al", 0.6764, 0.1319, 0.8539], ["O", 0.1245, 0.4573, 0.7774], ["O", 0.629, 0.6027, 0.7561], ["Al", 0.9408, 0.2034, 0.8764], ["O", 0.1054, 0.1427, 0.398], ["O", 0.4828, 0.4317, 0.8649], ["O", 0.6264, 0.2589, 0.4917], ["O", 0.2241, 0.0661, 0.6051], ["O", 0.6234, 0.3482, 0.7092], ["O", 0.4762, 0.074, 0.1207], ["O", 0.3925, 0.7847, 0.5986], ["Ta", 0.3982, 0.0251, 0.2521], ["O", 0.0065, 0.3263, 0.9374], ["O", 0.4004, 0.4186, 0.6146], ["O", 0.497, 0.7853, 0.8198], ["Al", 0.7, 0.8691, 0.9872], ["Ta", 0.2923, 0.087, 0.7495], ["Al", 0.519, 0.2096, 0.0774], ["O", 0.1594, 0.8332, 0.0119], ["O", 0.2579, 0.1251, 0.2028], ["O", 0.2189, 0.7009, 0.8175], ["Ta", 0.1564, 0.8228, 0.1824], ["O", 0.2198, 0.5768, 0.5864], ["O", 0.7785, 0.7869, 0.2679], ["O", 0.2144, 0.6846, 0.228], ["Ta", 0.5812, 0.3018, 0.341]]}, "structure_after_r2scan": {"lattice_angstrom": [[11.526, -0.375, 0.264], [-0.375, 11.525, -0.041], [0.264, -0.041, 11.505]], "sites_fractional": [["Ta", 0.7076, 0.4776, 0.0899], ["O", 0.5574, 0.7005, 0.3163], ["O", 0.7652, 0.2305, 0.3104], ["Ta", 0.86, 0.0298, 0.1212], ["Al", 0.8708, 0.9191, 0.8406], ["Ta", 0.9053, 0.2897, 0.2149], ["O", 0.8842, 0.4089, 0.7207], ["Al", 0.1865, 0.5283, 0.2349], ["Al", 0.3775, 0.1689, 0.4647], ["O", 0.9423, 0.0438, 0.9217], ["Al", 0.4371, 0.2909, 0.8923], ["O", 0.3669, 0.5894, 0.4347], ["O", 0.8449, 0.9935, 0.7067], ["Al", 0.0944, 0.7388, 0.902], ["Al", 0.3734, 0.6984, 0.8614], ["Al", 0.8525, 0.7479, 0.152], ["O", 0.628, 0.8641, 0.657], ["O", 0.061, 0.2387, 0.1652], ["Al", 0.4728, 0.8662, 0.6873], ["O", 0.0251, 0.9794, 0.5595], ["O", 0.5797, 0.5523, 0.543], ["O", 0.4151, 0.9858, 0.7536], ["O", 0.8475, 0.4166, 0.1523], ["Ta", 0.3975, 0.4923, 0.0435], ["O", 0.6236, 0.3063, 0.1555], ["O", 0.2497, 0.4514, 0.9612], ["Al", 0.639, 0.7536, 0.7655], ["O", 0.0857, 0.4756, 0.1356], ["O", 0.4639, 0.4004, 0.3727], ["O", 0.5522, 0.1988, 0.9191], ["O", 0.5954, 0.8108, 0.0907], ["O", 0.8533, 0.1826, 0.0732], ["O", 0.3345, 0.233, 0.8035], ["O", 0.7146, 0.9975, 0.1857], ["Ta", 0.089, 0.4592, 0.973], ["Ta", 0.5327, 0.5553, 0.395], ["O", 0.7777, 0.6266, 0.0968], ["O", 0.0057, 0.8499, 0.8572], ["O", 0.6598, 0.4744, 0.3085], ["O", 0.5525, 0.5186, 0.0956], ["Al", 0.8212, 0.1233, 0.4049], ["O", 0.7361, 0.0209, 0.4795], ["O", 0.1766, 0.4646, 0.3703], ["O", 0.312, 0.897, 0.1861], ["Ta", 0.1139, 0.1071, 0.2319], ["Ta", 0.6237, 0.8391, 0.2466], ["O", 0.047, 0.0022, 0.1039], ["O", 0.1893, 0.0321, 0.8568], ["O", 0.5156, 0.9372, 0.3178], ["O", 0.9965, 0.7594, 0.1794], ["Al", 0.2965, 0.7016, 0.5201], ["O", 0.9998, 0.2004, 0.7399], ["O", 0.3845, 0.6468, 0.9983], ["Al", 0.0419, 0.2677, 0.4582], ["O", 0.6457, 0.1091, 0.6975], ["O", 0.317, 0.0349, 0.406], ["Ta", 0.1624, 0.9641, 0.4721], ["O", 0.2006, 0.8126, 0.487], ["O", 0.7843, 0.2268, 0.8493], ["O", 0.1026, 0.3564, 0.569], ["O", 0.4784, 0.1806, 0.336], ["O", 0.3807, 0.5857, 0.7563], ["O", 0.3252, 0.4938, 0.1861], ["Al", 0.2263, 0.5657, 0.7395], ["O", 0.7507, 0.8049, 0.8532], ["O", 0.1161, 0.9365, 0.307], ["O", 0.7268, 0.4375, 0.936], ["O", 0.4124, 0.3103, 0.0436], ["O", 0.8375, 0.8674, 0.0478], ["Al", 0.0802, 0.9651, 0.9493], ["Al", 0.0226, 0.3618, 0.7071], ["Al", 0.7145, 0.9916, 0.6237], ["Ta", 0.266, 0.4337, 0.4948], ["O", 0.4431, 0.1659, 0.5982], ["O", 0.9169, 0.1788, 0.5173], ["Al", 0.7584, 0.3707, 0.7981], ["Ta", 0.5124, 0.49, 0.7057], ["O", 0.0317, 0.6059, 0.9452], ["Al", 0.5838, 0.2247, 0.6212], ["O", 0.2822, 0.2782, 0.4627], ["Al", 0.9554, 0.0908, 0.6358], ["O", 0.9703, 0.3375, 0.3521], ["O", 0.9151, 0.0838, 0.2746], ["O", 0.7068, 0.0054, 0.9265], ["Al", 0.6655, 0.1247, 0.8516], ["O", 0.1225, 0.4563, 0.7831], ["O", 0.6247, 0.6066, 0.7501], ["Al", 0.9262, 0.1967, 0.889], ["O", 0.11, 0.1448, 0.3938], ["O", 0.4756, 0.4361, 0.8667], ["O", 0.6374, 0.2762, 0.4864], ["O", 0.2252, 0.0628, 0.603], ["O", 0.6204, 0.3504, 0.714], ["O", 0.4927, 0.0806, 0.1206], ["O", 0.3972, 0.783, 0.5941], ["Ta", 0.4011, 0.0225, 0.2454], ["O", 0.9998, 0.3218, 0.9423], ["O", 0.3918, 0.4245, 0.6112], ["O", 0.4958, 0.7892, 0.8205], ["Al", 0.6937, 0.8676, 0.9863], ["Ta", 0.2997, 0.0865, 0.742], ["Al", 0.5261, 0.2205, 0.0746], ["O", 0.1556, 0.8346, 0.0103], ["O", 0.269, 0.1222, 0.1971], ["O", 0.2216, 0.7023, 0.821], ["Ta", 0.1508, 0.8178, 0.1816], ["O", 0.2129, 0.5823, 0.5914], ["O", 0.7755, 0.802, 0.2731], ["O", 0.1978, 0.6821, 0.2359], ["Ta", 0.6009, 0.3086, 0.3336]]}, "run_times": ["r²SCAN and HSE06 on the channel's crystal in our DFT code (8 atoms): 8 s on 16 vCPUs (Intel Xeon).", "melt, quench and vibrations of the glass with PET-MAD, 6 runs (110 atoms): 2,132 to 2,252 s each on 4 vCPUs (AMD EPYC).", "r²SCAN relaxation of the glass in our DFT code, 6 runs (110 atoms): 205 to 323 s each on 16 vCPUs (AMD EPYC, Intel Xeon).", "levels of the glass in our DFT code, once with HSE06 and twice with dielectric-dependent PBE0, 6 runs (110 atoms): 183 to 778 s each on 16 vCPUs (AMD EPYC, Intel Xeon).", "melt and quench of the insulator on the channel with PET-MAD, 10 runs (284 atoms): 673 to 5,491 s each on 16 vCPUs (AMD EPYC, Intel Xeon).", "r²SCAN relaxation of the stack in our DFT code, 10 runs (380 atoms): 177 to 389 s each on 16 vCPUs (AMD EPYC, Intel Xeon)."]}